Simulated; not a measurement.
{"step": "CN* → C* + N*", "face": "TiN(100)", "about": "Part of a network of reactions for the thermal atomic layer deposition of TiN on itself. The slab was cut from the crystal at rev-vdW-DF2's lattice (a = 4.230 Å), and is 6.4 Å thick, with its lowest 50% of atoms held and N and Ti outermost. In rev-vdW-DF2 it had the lowest surface energy of 6 endings with the film's own formula, of 6 low-index faces that aren't polar, each in its smallest cell. In rev-vdW-DF2's tests of this slab with Cl, CO and an adatom, a finer k-mesh than the energies' moved an energy of adsorption by up to 0.03 eV (1.4%), a wider cell (where the site was the same) by 0.010 eV (0.5%), and more held layers by 0.12 eV (6.2%), where the percentages are of those energies' mean size. Its low work function can bring the program's warning of density in the vacuum, but 7.5 Å more vacuum moved the energies of NH₃, NH₂ and Br by under 0.001 eV (0.1% of their binding). Vibrations are taken on a rigid slab, so by the reduced mass the stretch of a bond to one of its N, other than H's, can be a quarter or more too low.", "method": "Plane-wave PAW DFT in our DFT code. rev-vdW-DF2 made the structures and vibrations, from starts that learned potentials proposed, and r²SCAN+rVV10, optB88-vdW and RPBE are single points on those structures. optB88-vdW is close kin to rev-vdW-DF2, so their agreement shows little, and RPBE has no dispersion, so it binds large fragments too weakly. A star marks what is adsorbed. Each fragment is alone in its cell on a clean face, where a film that grows is crowded and rough. Energies are electronic, with no zero-point energy unless they say so. The slab is Ti48N48, with its lowest 48 atoms held, in a cell of 1.07 nm² by 22.5 Å, with a dipole correction. Its k-mesh is 2×2 shifted for structures and 3×3 for energies, which are extrapolated from a Gaussian smearing of 0.2 eV. Each energy had a search for lower electronic states. rev-vdW-DF2's also tested for a magnet, and the other methods have spin only where it found one. Wavenumbers are with the slab held still, so by the reduced mass the stretch of a bond to one of its atoms is too low, by up to about half where that atom is much the lighter. Reactants and products are each at their lowest found, and apart, from runs that aren't among those timed here. Atoms count as bonded within 1.22 times the sum of their covalent radii plus 0.1 Å, and hollows of different stacking aren't told apart.", "search": "The learned potential PET-MAD began 18 scans and 40 guesses with the bonds half made, and refined the lowest, which it also tried at 24 other places. Another learned potential climbed from 32 copies of the lowest tops. DFT tried 3 of the lowest paths, and a lower one may exist. Moves between sites and conformers are taken to be faster than the step. One calculator jumped between all these structures, which is the likely cause of any warning on its trajectory's energy.", "known_errors": ["Against 15 barriers of small molecules on Ru, Rh, Ir and NiAl, derived from measurements (three are those of functionals that match molecular beams, one of them RPBE), the mean absolute error was 0.41 eV (46% of the mean size) in rev-vdW-DF2, 0.50 (55%) in r²SCAN+rVV10, 0.35 (39%) in optB88-vdW and 0.16 (18%) in RPBE. On average rev-vdW-DF2 put the 7 from the gas 0.56 eV (77%) too low, the 5 splittings on the surface 0.29 eV (31%) too low and the 3 recombinations 0.28 eV (22%) too high. In rev-vdW-DF2, 29 differences between them of over 0.2 eV (0.87 on average) were 58% off, and 86% had the right sign. So rev-vdW-DF2 missed our pass mark (0.2 eV and 25%, with differences under 50% off and 85% right in sign). RPBE met it. Trends between faces are barely tested. No measured case had a halogen, a precursor or a large ligand, or was on Mo or a silicide.", "A random 162 steps were searched again on PET-MAD alone, about three times as hard and from another seed. In rev-vdW-DF2 its top was over 0.1 eV lower (about 14% of a typical barrier) in 24, and that much higher in 11. Only 10 of the lower ones were converged saddles that lead to the products, and those were at most 0.5 eV lower.", "As a test of the program alone, VASP made r²SCAN+rVV10 single points on the same structures for 1099 steps of smaller fragments without spin. Its barriers differed from our DFT code's by a mean 0.004 eV (0.6% of their mean size), and by at most 0.03."], "outcome": "The top is a saddle that was converged on DFT's forces, with a negative curvature along its mode. DFT relaxations from its two sides gave the structures before and after it. Those could stop at 0.05 eV/Å, so either may be a shelf and no true minimum.", "top_above_the_reactants_eV": {"rev-vdW-DF2": 3.45, "r²SCAN+rVV10": 3.6, "optB88-vdW": 3.56, "RPBE": 3.77, "range": "0.32 eV, 9% of their mean size (0.15 eV without RPBE)"}, "reaction_energy_eV": {"rev-vdW-DF2": 2.72, "r²SCAN+rVV10": 2.83, "optB88-vdW": 2.86, "RPBE": 3.04, "range": "0.32 eV, 11% of their mean size (0.14 eV without RPBE)", "signs": "agree"}, "rates": {"about": "By transition-state theory, at kT/h over the highest in free energy of the top and the two sides, with no tunnelling, diffusion or count of equivalent paths. Where two fragments meet, a constant is per site, and is to be multiplied by both coverages. The adsorbate's atoms vibrate harmonically on a rigid slab, with imaginary modes and those under 50 cm⁻¹ raised to that, which understates the entropy of what is loosely bound.", "°C": [200, 300, 400], "forward": {"rev-vdW-DF2_zero_point_change_to_the_top_eV": -0.04, "rev-vdW-DF2_prefactor_over_the_top_at_300_°C_per_s": "1.4e+12", "log10_rate_constant_per_s": {"rev-vdW-DF2": [-24.1, -17.8, -13.3], "r²SCAN+rVV10": [-25.7, -19.1, -14.5], "optB88-vdW": [-25.3, -18.7, -14.2], "RPBE": [-27.5, -20.6, -15.8], "range": [3.4, 2.8, 2.5], "range_without_RPBE": [1.6, 1.3, 1.2]}}, "backward": {"rev-vdW-DF2_zero_point_change_to_the_top_eV": -0.02, "rev-vdW-DF2_prefactor_over_the_top_at_300_°C_per_s": "5.2e+12", "log10_rate_constant_per_s": {"rev-vdW-DF2": [5.2, 6.5, 7.5], "r²SCAN+rVV10": [4.7, 6.2, 7.2], "optB88-vdW": [5.5, 6.8, 7.7], "RPBE": [5.1, 6.5, 7.4], "range": [0.8, 0.6, 0.5], "range_without_RPBE": [0.8, 0.6, 0.5]}}}, "in_rev-vdW-DF2": {"apart": {"CN*": "C to 2 Ti; N to 1 Ti", "C*": "C to 1 N and 4 Ti", "N*": "N to 1 N and 2 Ti"}, "along_the_path": {"before": {"eV_against_the_top_on_the_structures_mesh": -1.87, "parting_C1–N2_Å": 1.28, "bonded": "C to 1 N and 4 Ti; N to 1 Ti"}, "top": {"eV_against_the_top_on_the_structures_mesh": 0.0, "parting_C1–N2_Å": 2.25, "bonded": "C to 1 N and 4 Ti; N to 1 N and 2 Ti"}, "after": {"eV_against_the_top_on_the_structures_mesh": -0.46, "parting_C1–N2_Å": 2.76, "bonded": "C to 1 N and 2 Ti; N to 1 N and 2 Ti"}}, "at_the_top": {"bonds_to_the_slab_Å": {"C1–N(s)": [1.32], "C1–Ti(s)": [2.33, 2.33, 2.55, 2.55], "N2–N(s)": [1.81], "N2–Ti(s)": [1.95, 1.95]}, "bader_charge_e": -0.88, "bader_charges_e": {"C1": -0.03, "N2": -0.85}, "work_function_eV": {"clean": 3.17, "with_it": 3.9}, "d_band_centre_of_the_bonded_atoms_when_clean_eV": 0.79, "largest_move_of_a_slab_atom_Å": 0.24, "wavenumbers_cm-1": "381i 274 275 464 546 929", "structure_Å": "C1 0.00 0.00 1.09; N2 1.24 1.87 1.28; Ti(s) -2.01 -0.20 -0.09; Ti(s) -0.22 2.33 0.06; Ti(s) 2.23 0.69 0.06; Ti(s) 0.58 -1.93 -0.08; N(s) 0.11 0.17 -0.22; N(s) 1.91 2.86 -0.09"}}, "run_times": ["a search for a fragment's poses with the learned potential PET-MAD (98 atoms): 135 s on 16 vCPUs (AMD EPYC).", "a search for a step's saddles with the learned potential PET-MAD (98 atoms): 1,275 s on 16 vCPUs (Intel Xeon).", "rev-vdW-DF2 search for a saddle and its ends in our DFT code, with the learned potential PET-MAD choosing the steps, 2 runs (98 atoms): 400 to 1,610 s each on 16 vCPUs (AMD EPYC, Intel Xeon).", "rev-vdW-DF2 relaxation of a slab in our DFT code (96 atoms): 72 s on 16 vCPUs (Intel Xeon).", "rev-vdW-DF2 single point on a slab in our DFT code, with a search for lower electronic states, 3 runs (96 to 98 atoms): 50 to 505 s each on 16 vCPUs (AMD EPYC, Intel Xeon).", "r²SCAN+rVV10 single point on a slab in our DFT code, with a search for lower electronic states, 2 runs (96 to 98 atoms): 129 to 131 s each on 16 vCPUs (AMD EPYC).", "optB88-vdW single point on a slab in our DFT code, with a search for lower electronic states, 2 runs (96 to 98 atoms): 55 to 105 s each on 16 vCPUs (AMD EPYC, Intel Xeon).", "RPBE single point on a slab in our DFT code, with a search for lower electronic states, 2 runs (96 to 98 atoms): 40 to 47 s each on 16 vCPUs (AMD EPYC, Intel Xeon).", "searches for saddles and their ends with a learned potential, and not DFT (98 atoms): 13 s on one shared H100.", "rev-vdW-DF2 force constants of an adsorbate by finite differences in our DFT code (98 atoms): 285 s on 16 vCPUs (Intel Xeon)."]}